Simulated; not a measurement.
{"formula": "BiTaO4", "space_group": "Pnc2", "property": "piezoelectric response", "method": {"name": "r²SCAN, from the Berry phases and stresses of strained cells, the Born charges and the vibrations at Γ, at 0 K", "program": "dft", "known_error": "In our tests of r²SCAN on three crystals like wurtzite, d₃₃ was 2 to 20% from the measured one, and a soft crystal's coefficients, or those whose electrons' and atoms' parts largely cancel, can be much further off."}, "notes": ["The coefficients are the independent ones of one domain, in Voigt's notation, with x along a and y in the plane of a and b. e is for a held strain, and d for a free crystal. Both change sign in the inverted crystal.", "The values leave out spin–orbit coupling.", "The remaining notes are on the crystal's structure and ground state.", "With spin–orbit coupling a gap in r²SCAN is usually too narrow, so it needn't be nearer the real one than the gap without."], "caution": "The crystal's structure or ground state is in some doubt; see the notes after the results.", "structure": {"cell": {"a": 5.431, "b": 5.301, "c": 5.718}, "sites": [["Bi", "2a", 0, 0, 0], ["Ta", "2b", 0.5, 0, 0.3983], ["O", "4c", 0.2023, 0.1644, 0.3031], ["O", "4c", 0.3573, 0.742, 0.1037]], "relaxed_in": "r²SCAN", "starting_structure": "a calculated one from the Alexandria database"}, "values": {"largest_longitudinal_e_C_per_m2": 3.32, "largest_longitudinal_d_pC_per_N": 45.5, "largest_shear_d_pC_per_N": 114, "size_of_hydrostatic_d_pC_per_N": 16.6, "largest_longitudinal_g_mV_m_per_N": 94.6, "largest_thickness_coupling_k2_percent": 22.2, "largest_shear_thickness_coupling_k2_percent": 34.1, "largest_clamped_film_e31f_C_per_m2": 2.55, "largest_harvesting_figure_GPa": 15.8, "e_C_per_m2": {"e15": 1.8, "e24": 2.48, "e31": 1.0, "e32": 2.21, "e33": 2.22}, "d_pC_per_N": {"d15": 114, "d24": 86.8, "d31": -1.8, "d32": 6.5, "d33": 11.9}, "elastic_constants_GPa": {"C11": 184, "C12": 118, "C13": 47.3, "C22": 205, "C23": 91.2, "C33": 143, "C44": 28.6, "C55": 15.8, "C66": 82.5}}, "ground_state": {"method": "r²SCAN", "program": "dft", "energy_above_hull_meV_per_atom": 61, "magnetic_order": "none"}, "notes_on_the_results": {"notes": ["The longitudinal e is largest in size along (x, y, z) = (0.00, 0.72, 0.69), at +3.32 C/m². Of that, −0.10 comes from the electrons with the atoms held, and +3.42 from the atoms' shifts.", "A plate's most nearly longitudinal thickness vibration has a coupling k² of up to 22.2%, with the plate's normal along (x, y, z) = (0.00, 0.48, 0.87). Along it, the static permittivity with the cell held is 24.1, and the stiffness against stretching is 149 GPa. A shear thickness vibration's k² is up to 34.1%, with the normal along b. Its motion is along (x, y, z) = (0.00, 0.00, 1.00), with an e of 2.48 C/m² in size and a stiffness at zero field of 28.6 GPa. The static permittivity along that normal is 47.1.", "In a film that its substrate holds in the plane, the transverse coefficient e₃₁,f, which is the charge on its faces for a stretch in the plane, is up to 2.55 C/m² in size, with the film's normal along (x, y, z) = (0.00, 0.84, 0.55). With that normal, e₃₁,f is −2.55 C/m² for a stretch along (x, y, z) = (0.00, −0.55, 0.84), against −0.48 for one across that. Of the −2.55, −0.07 comes from the electrons with the atoms held, and −2.48 from the atoms' shifts, to which the vibration at 291 cm⁻¹ (85% O and 15% Ta, by kinetic energy) gives −2.58. The harvesting figure e₃₁,f²/ε is up to 15.8 GPa, with the normal along (x, y, z) = (0.00, 0.78, 0.62), where e₃₁,f is 2.49 C/m² in size and the film's relative permittivity is 44.4.", "In size, the largest longitudinal d is 45.5 pC/N, along (x, y, z) = (0.79, 0.00, 0.61). The largest voltage coefficient g of a plate with electrodes on its faces, which is d over the free crystal's permittivity, both along its normal, is 94.6 mV m/N, along (x, y, z) = (0.00, 0.58, 0.81). The largest shear coefficient of any cut is 114 pC/N in size, with the field along a, and the shear in a plane that contains the field. The hydrostatic coefficient, which is the polarisation that an equal pressure on all sides gives, is 16.6 pC/N in size. For a field along the polar axis, in whichever sense gives the larger result, the least of the three principal strain coefficients is −1.8 pC/N.", "The remaining notes are on the crystal's structure and ground state.", "The crystal lies 61 meV per atom above another structure of this formula, a measured one (COD 1532721) in space group Pnna.", "Without spin–orbit coupling, a wide gap in r²SCAN of an oxide of Bi is typically within about 10% of the measured edge of absorption."]}, "run_times": {"this_property": ["r²SCAN DFPT Γ-point phonons, permittivity and Born charges with their ground state (12 atoms, 54 k-points, further k-points of its own for the field's response): 21 s on 16 vCPUs (AMD EPYC).", "r²SCAN single point with Berry-phase polarisation, 7 runs (12 atoms, 5×5×5 k-mesh): 15 to 38 s each on 4 vCPUs (Intel Xeon), summing to 2.5 min.", "Together these used 16 vCPU-minutes."]}}